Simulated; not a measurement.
{"formula": "Pd2CuBi", "space_group": "Fm-3m", "property": "optical response and colour of a metal", "method": {"name": "r²SCAN", "program": "dft", "known_error": "In our tests on 21 metals, its reflectance near 633 nm missed the measured one by 4 percentage points in the median, but by 19 to 28 in copper, TiN and AuAl₂, and in an earlier test by 38 in VN."}, "notes": ["The spectrum is that of independent particles, without local fields or spin–orbit coupling. The free electrons' damping isn't calculated, but taken as 0.1 eV. The transitions between bands are smeared by 0.1 eV, and their lifetimes, which would smooth peaks and dips, are left out.", "A reflectance is a flat surface's at normal incidence, and the colour is that of its mirror reflection in daylight. They and ε are means over polarisations. The film is free-standing and has that mean ε, and the sunlight is AM1.5G. The sphere is far smaller than the wavelength, and a value for a range is a mean over photon energy. The dip is the lowest clear local minimum from 390 to 750 nm, and its place is only rough.", "r²SCAN puts the filled d bands of Cu too high, so any transitions from them begin too low, in a true metal by some tenths of an eV.", "The lowest plasmon is taken as the first energy at which ε₁ rises through zero with an ε₂ under 2, or under 5 if that zero is sharp. The strongest peak of energy loss can lie far higher. Over 8 eV ε₁ often grazes zero, so the plasmon can be many eV wide, and another zero could have counted. Its energy hasn't been tested against measurement."], "values": {"unscreened_plasma_energy_of_free_electrons_eV": 6.09, "lowest_plasmon_eV": 11.82, "interband_onset_eV": null, "reflectance_percent": {"450 nm": 55, "550 nm": 46, "633 nm": 39, "650 nm": 40}, "permittivity_at_633_nm": {"ε1": 2.7, "ε2": 10}, "dip_in_reflectance": {"wavelength_nm": 620, "reflectance_percent": 38}, "interband_ε2": {"0.5 eV": 44, "0.75 eV": 33, "1 eV": 20, "1.25 eV": 16, "1.5 eV": 11, "2 eV": 10, "3 eV": 15, "5 eV": 6.7}, "colour_CIELAB": {"L*": 73, "a*": -3, "b*": -11, "C*": 11}, "sunlight_absorbed_by_an_opaque_piece_percent": 40, "daylight_through_a_10_nm_film_percent": 29, "absorption_of_a_small_sphere_in_water_um2_per_um3": {"400 to 700 nm": 15, "700 to 1350 nm": 8.3}, "mean_interband_ε2_from_800_to_2500_nm": 24}, "structure": {"cell": {"a": 6.463}, "sites": [["Pd", "8c", 0.25, 0.25, 0.25], ["Cu", "4a", 0, 0, 0], ["Bi", "4b", 0.5, 0.5, 0.5]], "relaxed_in": "r²SCAN", "starting_structure": "a calculated one from the Alexandria database"}, "ground_state": {"method": "r²SCAN", "program": "dft", "energy_above_hull_meV_per_atom": 97, "magnetic_order": "none"}, "notes_on_the_results": {"notes": ["The mean ε₁ first rises through zero at 1.82 eV, but with an ε₂ of 10 that is too damped to count as a plasmon. The lowest zero that is sharp, or has little loss, is the plasmon at 11.82 eV.", "Up to 8 eV, the mean ε₂ of the transitions between bands has local peaks of 45 at 0.6 eV, 20 at 2.6 eV and 7.8 at 7.1 eV. It is already over 1 at 0.3 eV, the lowest energy that is looked at, so no onset is given. A clear window, in which it stays under 1 just above the plasmon, is looked for only where the plasmon lies under 5 eV.", "Between 0.5 and 5 eV, a small sphere of it in water absorbs with its most prominent peak at 1.68 eV, where its cross-section for each volume is 19 μm² per μm³ and ε is −3.3 + 9.7i. By 5 eV that cross-section has risen further, to 71. The sphere's plasmon needs ε₁ near −3.5 and a small ε₂."]}, "run_times": {"this_property": ["r²SCAN single point with independent-particle optics (4 atoms, 1,024 k-points, 67 bands, k·p interpolation between the k-points): 22 s on 4 vCPUs (AMD EPYC)."]}}